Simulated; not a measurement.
{"formula": "Ag8In4Ga", "space_group": "Pmm2", "property": "optical response and colour of a metal", "method": {"name": "r²SCAN", "program": "dft", "known_error": "In our tests on 21 metals, its reflectance near 633 nm missed the measured one by 4 percentage points in the median, but by 19 to 28 in copper, TiN and AuAl₂, and in an earlier test by 38 in VN."}, "notes": ["The spectrum is that of independent particles, without local fields or spin–orbit coupling. The free electrons' damping isn't calculated, but taken as 0.1 eV. The transitions between bands are smeared by 0.1 eV, and their lifetimes, which would smooth peaks and dips, are left out.", "A reflectance is a flat surface's at normal incidence, and the colour is that of its mirror reflection in daylight. They and ε are means over polarisations. The film is free-standing and has that mean ε, and the sunlight is AM1.5G. The sphere is far smaller than the wavelength, and a value for a range is a mean over photon energy.", "r²SCAN puts the filled d bands of Ag too high, so any transitions from them begin too low, in a true metal by some tenths of an eV.", "The lowest plasmon is taken as the first energy at which ε₁ rises through zero with an ε₂ under 2, or under 5 if that zero is sharp. The strongest peak of energy loss can lie far higher. Over 8 eV ε₁ often grazes zero, so the plasmon can be many eV wide, and another zero could have counted. Its energy hasn't been tested against measurement."], "structure": {"cell": {"a": 3.836, "b": 4.338, "c": 15.37}, "sites": [["Ag", "1a", 0, 0, 0], ["Ag", "1a", 0, 0, 0.2753], ["Ag", "1b", 0, 0.5, 0.4246], ["Ag", "1b", 0, 0.5, 0.7219], ["Ag", "1c", 0.5, 0, 0.138], ["Ag", "1c", 0.5, 0, 0.7133], ["Ag", "1d", 0.5, 0.5, 0.2757], ["Ag", "1d", 0.5, 0.5, 0.5712], ["In", "1a", 0, 0, 0.5747], ["In", "1b", 0, 0.5, 0.1255], ["In", "1c", 0.5, 0, 0.4132], ["In", "1d", 0.5, 0.5, 0.9142], ["Ga", "1a", 0, 0, 0.8341]], "relaxed_in": "r²SCAN", "starting_structure": "a calculated one from the Alexandria database"}, "values": {"unscreened_plasma_energy_of_free_electrons_eV": 6.21, "least_unscreened_plasma_energy_over_polarisations_eV": 5.01, "polarisation_of_plasmon_and_onset": "along b", "lowest_plasmon_eV": 9.7, "interband_onset_eV": null, "reflectance_percent": {"450 nm": 75, "550 nm": 80, "633 nm": 82, "650 nm": 83}, "permittivity_at_633_nm": {"ε1": -22, "ε2": 13}, "interband_ε2": {"0.5 eV": 164, "0.75 eV": 94, "1 eV": 51, "1.25 eV": 31, "1.5 eV": 21, "2 eV": 12, "3 eV": 6.3, "5 eV": 2.9}, "plasmonic_quality_−ε1/ε2_at_633_nm": 1.7, "colour_CIELAB": {"L*": 92, "a*": 0, "b*": 3, "C*": 3}, "sunlight_absorbed_by_an_opaque_piece_percent": 17, "daylight_through_a_10_nm_film_percent": 26, "width_of_hyperbolic_range_eV": 0.0, "absorption_of_a_small_sphere_in_water_um2_per_um3": {"400 to 700 nm": 13, "700 to 1350 nm": 1.7}, "mean_interband_ε2_from_800_to_2500_nm": 64}, "ground_state": {"method": "r²SCAN", "program": "dft", "energy_above_hull_meV_per_atom": 77, "magnetic_order": "none"}, "notes_on_the_results": {"notes": ["The free electrons' plasma energy is 6.21 eV (6.6 along a, 6.9 along b and 5.0 along c). The plasmon is given for light polarised along b, where the crystal conducts best. With the transitions between bands, the lowest plasmon lies at 9.70 eV, where that polarisation's ε₁ rises through zero and ε₂, with the free electrons' part, is 1.4.", "For light polarised along b, the ε₂ of the transitions between bands is already over 1 at 0.3 eV, the lowest energy that is looked at, so no onset is given. A clear window, in which it stays under 1 just above the plasmon, is looked for only where the plasmon lies under 5 eV.", "At 633 nm, depending on the polarisation, it reflects 84% along a, 85% along b and 78% along c, a contrast of 7 points.", "Between 0.5 and 5 eV, a small sphere of it in water absorbs with its most prominent peak at 4.66 eV, where its cross-section for each volume is 166 μm² per μm³ and ε is −2.9 + 2.5i for the polarisation that absorbs most. The sphere's plasmon needs ε₁ near −3.5 and a small ε₂."]}, "run_times": {"this_property": ["r²SCAN single point with independent-particle optics (13 atoms, 224 k-points, 112-point k-mesh for the optics, 186 bands, k·p interpolation between the k-points): 4.5 min on 4 vCPUs (Intel Xeon)."]}}